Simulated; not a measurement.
{"material": "monolayer Bi₂Se₃ on As(0001)", "family": "contacts to monolayer semiconductors", "design": {"channel": "Bi2Se3", "contact": "As", "face": null}, "system": "monolayer Bi₂Se₃ on As(0001)", "channel": "Bi₂Se₃", "contact": "As", "contact_structure": "arsenic type", "contact_face": "(0001)", "method": "One unstrained sheet on a slab of the contact, relaxed in r²SCAN+rVV10 by our DFT code, with 0.1 eV of Gaussian smearing, from a structure that the learned potential PET-MAD had chosen and relaxed. The Fermi level and the electrostatic potential are from r²SCAN+rVV10 single points in our DFT code. The work of separation is from r²SCAN+rVV10 single points on the whole and its two parts, in our DFT code. The free sheet's HSE06 band edges, from our DFT code, with spin–orbit shifts from HSE06 runs with and without the coupling in our DFT code, are placed by the electrostatic potential at the sheet's innermost atoms. The values are the cells' weighted mean. The check against measurements used spin–orbit shifts from r²SCAN+rVV10 in VASP, and wasn't repeated with the shifts that are used here.", "check_against_measurements": {"summary": "Against published spectra of 18 monolayers on clean conductors (such as those of Bruix et al.), hole barriers were 0.20 eV off (root mean square, and 0.64 at worst), and the change from one channel to another 0.13 eV off, while three monolayer transistors' electron barriers (Xing et al. and Liu et al.) were 0.16 to 0.63 eV under the calculated ones. The change from one contact to another is much less sure: in those spectra it was 0.23 eV off, no better than predicting no change (0.20), and in devices, mostly of thicker flakes that were calculated as one sheet, it was 0.34 eV off against 0.42, a gain that rests on one laboratory's series, with only 5 of 14 large calculated changes measured at half their size or more. One more measured contact gave no result, as its relaxation didn't settle. A later comparison, with one spectrum each of MoSSe, WSSe, PtTe₂, phosphorene, arsenene and PbI₂ (such as that of Sakano et al.), was worse: their hole barriers were 0.38 eV off (0.73 for phosphorene), and a change of channel 0.41 eV, against 0.73 for predicting none. Beyond those, only the dichalcogenides of Mo and W, PtSe₂, InSe and GaSe were compared. The other properties, the metallic compounds and most of the other contacts weren't.", "properties": {"electron barrier": {"bar": "missed, with an error of 0.23 eV in a change of contact in spectra, against 0.20 for predicting no change, though it met the bar in devices and, over all the spectra, for a change of channel", "least_change_taken_as_resolved": "0.45 eV"}, "hole barrier": {"bar": "missed, with an error of 0.23 eV in a change of contact in spectra, against 0.20 for predicting no change, though it met the bar in devices and, over all the spectra, for a change of channel", "least_change_taken_as_resolved": "0.45 eV"}}, "failed": {"a barrier's change between two contacts, against spectra": "an error in a change of 0.23 eV, against a bar of 0.40 and 0.20 for predicting no change, though it beat that against devices"}}, "limits": "This is an ideal, clean and static contact to an undoped sheet, unlike a metal that is evaporated straight onto one. The free sheet's edges are moved rigidly, which leaves out the contact's screening of the gap and the mixing of their states. Barriers read from transistors can be far lower. Only pure Fe, Co and Ni have spin, and no charge density wave is looked for, though a contact's free top layer can relax into one. The sheet can shift one thin slab's work function by up to about 0.3 eV.", "caution": "Some of these results are doubtful; see the notes after them.", "definitions": "The electron barrier is the sheet's conduction edge less the Fermi level, and the hole barrier the Fermi level less its valence edge. The spacing is between the two facing planes of atoms. The work of separation parts the two without letting either relax.", "free_sheet": {"structure": "quintuple layer", "lattice_A": [4.129, 4.129], "ionisation_energy_eV": 6.283, "electron_affinity_eV": 5.511}, "values": {"electron_barrier_eV": -0.813, "hole_barrier_eV": 1.584, "work_function_of_slab_underside_eV": 4.251, "vacuum_level_change_on_adding_sheet_eV": 0.451, "rigid_work_of_separation_J_per_m2": 0.273, "spacing_between_outer_planes_A": 3.259}, "cells": [{"contact_thickness": "6 planes", "contact_strains": [-0.0312, -0.0312], "area_A2": 103.38, "weight": 0.5, "values": {"electron_barrier_eV": -0.815, "hole_barrier_eV": 1.586, "work_function_of_slab_underside_eV": 4.236, "vacuum_level_change_on_adding_sheet_eV": 0.468, "rigid_work_of_separation_J_per_m2": 0.271, "spacing_between_outer_planes_A": 3.251}, "largest_force_eV_per_A": 0.011, "structure_from_learned_potential": {"cell_A": [[-2.065, 10.729, 0.0], [-8.259, -7.152, 0.0], [0.0, 0.0, 34.715]], "symbols": ["Bi", "Bi", "Se", "Se", "Se", "Bi", "Bi", "Se", "Se", "Se", "Bi", "Bi", "Se", "Se", "Se", "Bi", "Bi", "Se", "Se", "Se", "Bi", "Bi", "Se", "Se", "Se", "Bi", "Bi", "Se", "Se", "Se", "Bi", "Bi", "Se", "Se", "Se", "As", "As", "As", "As", "As", "As", "As", "As", "As", "As", "As", "As", "As", "As", "As", "As", "As", "As", "As", "As", "As", "As", "As", "As", "As", "As", "As", "As", "As", "As", "As", "As", "As", "As", "As", "As", "As", "As", "As", "As", "As", "As", "As", "As", "As", "As", "As", "As", "As", "As", "As", "As", "As", "As"], "positions_A": [[-7.277, -4.209, 26.163], [-5.199, -3.013, 22.247], [-7.254, -1.817, 24.187], [-7.274, -4.204, 20.698], [-5.202, -3.009, 27.712], [-9.34, -0.636, 26.158], [-7.261, 0.565, 22.274], [-9.334, 1.748, 24.179], [-9.31, -0.662, 20.723], [-7.268, 0.565, 27.703], [-5.206, -0.634, 26.159], [-3.136, 0.568, 22.277], [-5.206, 1.761, 24.197], [-5.168, -0.6, 20.702], [-3.137, 0.559, 27.715], [-7.273, 2.946, 26.158], [-5.203, 4.147, 22.268], [-7.272, 5.342, 24.183], [-7.289, 2.976, 20.722], [-5.216, 4.138, 27.712], [-1.083, -0.63, 26.16], [0.984, 0.566, 22.279], [-1.074, 1.753, 24.224], [-1.092, -0.638, 20.711], [0.986, 0.563, 27.71], [-3.144, 2.943, 26.163], [-1.069, 4.132, 22.282], [-3.142, 5.328, 24.198], [-3.127, 2.956, 20.703], [-1.076, 4.141, 27.715], [-5.209, 6.52, 26.162], [-3.143, 7.709, 22.262], [-5.2, 8.898, 24.186], [-5.203, 6.513, 20.684], [-3.138, 7.705, 27.709], [-1.394, 7.182, 17.331], [-4.143, 4.751, 17.448], [-0.715, 3.583, 17.45], [-6.882, 2.325, 17.334], [-3.453, 1.156, 17.45], [0.036, -0.003, 17.396], [-6.252, -1.208, 17.391], [-4.816, 8.349, 17.441], [-7.567, 5.934, 17.444], [-8.238, 3.978, 16.034], [-2.792, 8.774, 16.026], [-7.583, 0.36, 15.963], [-5.506, 6.353, 16.103], [-2.096, 5.144, 16.07], [-6.906, -3.225, 16.088], [-4.782, 2.761, 16.068], [-1.389, 1.589, 16.106], [-4.15, -0.816, 16.089], [-8.947, 1.987, 12.966], [-3.441, 6.755, 12.966], [-8.259, -1.589, 12.966], [-6.194, 4.371, 12.966], [-2.753, 3.179, 12.966], [-7.571, -5.166, 12.966], [-5.506, 0.795, 12.966], [-2.065, -0.397, 12.966], [-4.818, -2.782, 12.966], [-5.506, -4.768, 11.621], [-8.259, -7.152, 11.621], [-6.882, 2.384, 11.621], [-2.753, -2.384, 11.621], [-9.635, 0.0, 11.621], [-6.194, -1.192, 11.621], [-4.13, 4.768, 11.621], [-8.947, -3.576, 11.621], [-3.441, 1.192, 11.621], [-8.259, 3.974, 8.348], [-2.753, 8.742, 8.348], [-7.571, 0.397, 8.348], [-5.506, 6.358, 8.348], [-2.065, 5.166, 8.348], [-6.882, -3.179, 8.348], [-4.818, 2.782, 8.348], [-1.376, 1.589, 8.348], [-4.13, -0.795, 8.348], [-4.818, -2.782, 7.0], [-7.571, -5.166, 7.0], [-6.194, 4.371, 7.0], [-2.065, -0.397, 7.0], [-8.947, 1.987, 7.0], [-5.506, 0.795, 7.0], [-3.441, 6.755, 7.0], [-8.259, -1.589, 7.0], [-2.753, 3.179, 7.0]]}, "structure_after_dft": {"cell_A": [[-2.065, 10.729, 0.0], [-8.259, -7.152, 0.0], [0.0, 0.0, 34.715]], "symbols": ["Bi", "Bi", "Se", "Se", "Se", "Bi", "Bi", "Se", "Se", "Se", "Bi", "Bi", "Se", "Se", "Se", "Bi", "Bi", "Se", "Se", "Se", "Bi", "Bi", "Se", "Se", "Se", "Bi", "Bi", "Se", "Se", "Se", "Bi", "Bi", "Se", "Se", "Se", "As", "As", "As", "As", "As", "As", "As", "As", "As", "As", "As", "As", "As", "As", "As", "As", "As", "As", "As", "As", "As", "As", "As", "As", "As", "As", "As", "As", "As", "As", "As", "As", "As", "As", "As", "As", "As", "As", "As", "As", "As", "As", "As", "As", "As", "As", "As", "As", "As", "As", "As", "As", "As", "As"], "positions_A": [[-7.27, -4.207, 25.846], [-5.2, -3.014, 21.952], [-7.261, -1.818, 23.888], [-7.273, -4.203, 20.393], [-5.201, -3.009, 27.396], [-9.336, -0.632, 25.84], [-7.265, 0.562, 21.983], [-9.336, 1.751, 23.88], [-9.32, -0.657, 20.422], [-7.268, 0.565, 27.389], [-5.204, -0.631, 25.843], [-3.136, 0.565, 21.969], [-5.205, 1.758, 23.896], [-5.176, -0.61, 20.403], [-3.137, 0.559, 27.396], [-7.267, 2.949, 25.84], [-5.203, 4.144, 21.964], [-7.272, 5.338, 23.884], [-7.289, 2.968, 20.422], [-5.213, 4.138, 27.395], [-1.078, -0.626, 25.844], [0.985, 0.569, 21.976], [-1.074, 1.755, 23.924], [-1.092, -0.641, 20.403], [0.991, 0.564, 27.394], [-3.138, 2.946, 25.845], [-1.074, 4.133, 21.974], [-3.144, 5.328, 23.898], [-3.133, 2.952, 20.391], [-1.075, 4.143, 27.396], [-5.204, 6.524, 25.847], [-3.146, 7.71, 21.967], [-5.201, 8.902, 23.888], [-5.208, 6.514, 20.385], [-3.137, 7.708, 27.394], [-1.364, 7.202, 17.059], [-4.126, 4.779, 17.199], [-0.695, 3.606, 17.212], [-6.878, 2.348, 17.056], [-3.454, 1.175, 17.209], [0.052, 0.004, 17.143], [-6.24, -1.181, 17.112], [-4.805, 8.367, 17.189], [-7.553, 5.948, 17.189], [-8.23, 4.003, 15.777], [-2.783, 8.79, 15.78], [-7.568, 0.383, 15.688], [-5.492, 6.374, 15.859], [-2.078, 5.159, 15.828], [-6.894, -3.214, 15.843], [-4.765, 2.788, 15.828], [-1.381, 1.608, 15.886], [-4.131, -0.795, 15.84], [-8.947, 1.987, 13.111], [-3.441, 6.755, 13.111], [-8.259, -1.589, 13.111], [-6.194, 4.371, 13.111], [-2.753, 3.179, 13.111], [-7.571, -5.166, 13.111], [-5.506, 0.795, 13.111], [-2.065, -0.397, 13.111], [-4.818, -2.782, 13.111], [-5.506, -4.768, 11.785], [-8.259, -7.152, 11.785], [-6.882, 2.384, 11.785], [-2.753, -2.384, 11.785], [-9.635, 0.0, 11.785], [-6.194, -1.192, 11.785], [-4.13, 4.768, 11.785], [-8.947, -3.576, 11.785], [-3.441, 1.192, 11.785], [-8.259, 3.974, 9.039], [-2.753, 8.742, 9.039], [-7.571, 0.397, 9.039], [-5.506, 6.358, 9.039], [-2.065, 5.166, 9.039], [-6.882, -3.179, 9.039], [-4.818, 2.782, 9.039], [-1.376, 1.589, 9.039], [-4.13, -0.795, 9.039], [-4.818, -2.782, 7.701], [-7.571, -5.166, 7.701], [-6.194, 4.371, 7.701], [-2.065, -0.397, 7.701], [-8.947, 1.987, 7.701], [-5.506, 0.795, 7.701], [-3.441, 6.755, 7.701], [-8.259, -1.589, 7.701], [-2.753, 3.179, 7.701]]}}, {"contact_thickness": "8 planes", "contact_strains": [-0.0312, -0.0312], "area_A2": 103.38, "weight": 0.5, "values": {"electron_barrier_eV": -0.811, "hole_barrier_eV": 1.582, "work_function_of_slab_underside_eV": 4.267, "vacuum_level_change_on_adding_sheet_eV": 0.433, "rigid_work_of_separation_J_per_m2": 0.275, "spacing_between_outer_planes_A": 3.266}, "largest_force_eV_per_A": 0.029, "structure_from_learned_potential": {"cell_A": [[-2.065, 10.729, 0.0], [-8.259, -7.152, 0.0], [0.0, 0.0, 39.198]], "symbols": ["Bi", "Bi", "Se", "Se", "Se", "Bi", "Bi", "Se", "Se", "Se", "Bi", "Bi", "Se", "Se", "Se", "Bi", "Bi", "Se", "Se", "Se", "Bi", "Bi", "Se", "Se", "Se", "Bi", "Bi", "Se", "Se", "Se", "Bi", "Bi", "Se", "Se", "Se", "As", "As", "As", "As", "As", "As", "As", "As", "As", "As", "As", "As", "As", "As", "As", "As", "As", "As", "As", "As", "As", "As", "As", "As", "As", "As", "As", "As", "As", "As", "As", "As", "As", "As", "As", "As", "As", "As", "As", "As", "As", "As", "As", "As", "As", "As", "As", "As", "As", "As", "As", "As", "As", "As", "As", "As", "As", "As", "As", "As", "As", "As", "As", "As", "As", "As", "As", "As", "As", "As", "As", "As"], "positions_A": [[-7.272, -4.205, 30.647], [-5.195, -3.01, 26.735], [-7.25, -1.813, 28.672], [-7.267, -4.198, 25.184], [-5.196, -3.004, 32.195], [-9.336, -0.631, 30.64], [-7.256, 0.568, 26.754], [-9.329, 1.752, 28.663], [-9.307, -0.655, 25.205], [-7.263, 0.569, 32.185], [-5.203, -0.63, 30.64], [-3.131, 0.571, 26.763], [-5.202, 1.765, 28.68], [-5.163, -0.6, 25.188], [-3.133, 0.562, 32.198], [-7.268, 2.949, 30.638], [-5.197, 4.151, 26.754], [-7.267, 5.345, 28.668], [-7.281, 2.98, 25.204], [-5.213, 4.143, 32.195], [-1.077, -0.625, 30.645], [0.992, 0.571, 26.763], [-1.068, 1.758, 28.707], [-1.087, -0.633, 25.197], [0.992, 0.567, 32.193], [-3.14, 2.946, 30.65], [-1.066, 4.138, 26.764], [-3.138, 5.333, 28.683], [-3.123, 2.96, 25.188], [-1.071, 4.146, 32.198], [-5.205, 6.525, 30.644], [-3.139, 7.715, 26.748], [-5.195, 8.903, 28.672], [-5.199, 6.519, 25.172], [-3.134, 7.708, 32.192], [-1.388, 7.177, 21.816], [-4.14, 4.752, 21.926], [-0.71, 3.581, 21.929], [-6.886, 2.331, 21.82], [-3.453, 1.162, 21.929], [0.033, -0.009, 21.877], [-6.245, -1.202, 21.874], [-4.813, 8.346, 21.916], [-7.569, 5.934, 21.92], [-8.244, 3.977, 20.514], [-2.786, 8.766, 20.506], [-7.58, 0.364, 20.448], [-5.506, 6.35, 20.58], [-2.091, 5.142, 20.55], [-6.903, -3.218, 20.567], [-4.787, 2.764, 20.548], [-1.387, 1.587, 20.586], [-4.145, -0.813, 20.568], [-8.947, 1.987, 17.452], [-3.441, 6.755, 17.452], [-8.259, -1.589, 17.452], [-6.194, 4.371, 17.452], [-2.753, 3.179, 17.452], [-7.571, -5.166, 17.452], [-5.506, 0.795, 17.452], [-2.065, -0.397, 17.452], [-4.818, -2.782, 17.452], [-5.506, -4.768, 16.109], [-8.259, -7.152, 16.109], [-6.882, 2.384, 16.109], [-2.753, -2.384, 16.109], [-9.635, 0.0, 16.109], [-6.194, -1.192, 16.109], [-4.13, 4.768, 16.109], [-8.947, -3.576, 16.109], [-3.441, 1.192, 16.109], [-8.259, 3.974, 13.017], [-2.753, 8.742, 13.017], [-7.571, 0.397, 13.017], [-5.506, 6.358, 13.017], [-2.065, 5.166, 13.017], [-6.882, -3.179, 13.017], [-4.818, 2.782, 13.017], [-1.376, 1.589, 13.017], [-4.13, -0.795, 13.017], [-4.818, -2.782, 11.674], [-7.571, -5.166, 11.674], [-6.194, 4.371, 11.674], [-2.065, -0.397, 11.674], [-8.947, 1.987, 11.674], [-5.506, 0.795, 11.674], [-3.441, 6.755, 11.674], [-8.259, -1.589, 11.674], [-2.753, 3.179, 11.674], [-5.506, -4.768, 8.349], [-8.259, -7.152, 8.349], [-6.882, 2.384, 8.349], [-2.753, -2.384, 8.349], [-9.635, 0.0, 8.349], [-6.194, -1.192, 8.349], [-4.13, 4.768, 8.349], [-8.947, -3.576, 8.349], [-3.441, 1.192, 8.349], [-4.13, -0.795, 7.0], [-6.882, -3.179, 7.0], [-5.506, 6.358, 7.0], [-1.376, 1.589, 7.0], [-8.259, 3.974, 7.0], [-4.818, 2.782, 7.0], [-2.753, 8.742, 7.0], [-7.571, 0.397, 7.0], [-2.065, 5.166, 7.0]]}, "structure_after_dft": {"cell_A": [[-2.065, 10.729, 0.0], [-8.259, -7.152, 0.0], [0.0, 0.0, 39.198]], "symbols": ["Bi", "Bi", "Se", "Se", "Se", "Bi", "Bi", "Se", "Se", "Se", "Bi", "Bi", "Se", "Se", "Se", "Bi", "Bi", "Se", "Se", "Se", "Bi", "Bi", "Se", "Se", "Se", "Bi", "Bi", "Se", "Se", "Se", "Bi", "Bi", "Se", "Se", "Se", "As", "As", "As", "As", "As", "As", "As", "As", "As", "As", "As", "As", "As", "As", "As", "As", "As", "As", "As", "As", "As", "As", "As", "As", "As", "As", "As", "As", "As", "As", "As", "As", "As", "As", "As", "As", "As", "As", "As", "As", "As", "As", "As", "As", "As", "As", "As", "As", "As", "As", "As", "As", "As", "As", "As", "As", "As", "As", "As", "As", "As", "As", "As", "As", "As", "As", "As", "As", "As", "As", "As", "As"], "positions_A": [[-7.267, -4.203, 30.182], [-5.195, -3.009, 26.284], [-7.254, -1.813, 28.221], [-7.268, -4.197, 24.728], [-5.196, -3.004, 31.733], [-9.332, -0.628, 30.177], [-7.259, 0.567, 26.313], [-9.33, 1.755, 28.212], [-9.313, -0.653, 24.755], [-7.263, 0.57, 31.724], [-5.2, -0.627, 30.179], [-3.132, 0.57, 26.305], [-5.201, 1.764, 28.23], [-5.169, -0.603, 24.736], [-3.132, 0.563, 31.734], [-7.263, 2.952, 30.176], [-5.198, 4.15, 26.298], [-7.267, 5.344, 28.217], [-7.284, 2.975, 24.755], [-5.21, 4.143, 31.732], [-1.074, -0.623, 30.18], [0.99, 0.573, 26.309], [-1.069, 1.759, 28.258], [-1.087, -0.636, 24.74], [0.995, 0.568, 31.73], [-3.135, 2.95, 30.183], [-1.068, 4.138, 26.308], [-3.139, 5.332, 28.232], [-3.127, 2.958, 24.728], [-1.07, 4.148, 31.733], [-5.201, 6.528, 30.182], [-3.141, 7.715, 26.299], [-5.196, 8.906, 28.222], [-5.202, 6.519, 24.718], [-3.133, 7.712, 31.73], [-1.373, 7.194, 21.39], [-4.129, 4.772, 21.512], [-0.699, 3.597, 21.52], [-6.878, 2.345, 21.389], [-3.452, 1.173, 21.519], [0.044, 0.002, 21.46], [-6.239, -1.189, 21.442], [-4.808, 8.362, 21.502], [-7.558, 5.945, 21.504], [-8.234, 3.993, 20.1], [-2.782, 8.782, 20.099], [-7.571, 0.379, 20.025], [-5.496, 6.367, 20.173], [-2.079, 5.156, 20.144], [-6.896, -3.213, 20.158], [-4.773, 2.782, 20.142], [-1.382, 1.601, 20.19], [-4.136, -0.799, 20.157], [-8.947, 1.987, 17.395], [-3.441, 6.755, 17.395], [-8.259, -1.589, 17.395], [-6.194, 4.371, 17.395], [-2.753, 3.179, 17.395], [-7.571, -5.166, 17.395], [-5.506, 0.795, 17.395], [-2.065, -0.397, 17.395], [-4.818, -2.782, 17.395], [-5.506, -4.768, 16.073], [-8.259, -7.152, 16.073], [-6.882, 2.384, 16.073], [-2.753, -2.384, 16.073], [-9.635, 0.0, 16.073], [-6.194, -1.192, 16.073], [-4.13, 4.768, 16.073], [-8.947, -3.576, 16.073], [-3.441, 1.192, 16.073], [-8.259, 3.974, 13.413], [-2.753, 8.742, 13.413], [-7.571, 0.397, 13.413], [-5.506, 6.358, 13.413], [-2.065, 5.166, 13.413], [-6.882, -3.179, 13.413], [-4.818, 2.782, 13.413], [-1.376, 1.589, 13.413], [-4.13, -0.795, 13.413], [-4.818, -2.782, 12.09], [-7.571, -5.166, 12.09], [-6.194, 4.371, 12.09], [-2.065, -0.397, 12.09], [-8.947, 1.987, 12.09], [-5.506, 0.795, 12.09], [-3.441, 6.755, 12.09], [-8.259, -1.589, 12.09], [-2.753, 3.179, 12.09], [-5.506, -4.768, 9.291], [-8.259, -7.152, 9.291], [-6.882, 2.384, 9.291], [-2.753, -2.384, 9.291], [-9.635, 0.0, 9.291], [-6.194, -1.192, 9.291], [-4.13, 4.768, 9.291], [-8.947, -3.576, 9.291], [-3.441, 1.192, 9.291], [-4.13, -0.795, 7.952], [-6.882, -3.179, 7.952], [-5.506, 6.358, 7.952], [-1.376, 1.589, 7.952], [-8.259, 3.974, 7.952], [-4.818, 2.782, 7.952], [-2.753, 8.742, 7.952], [-7.571, 0.397, 7.952], [-2.065, 5.166, 7.952]]}}], "notes_on_the_results": {"notes": ["in the slab's own method the sheet's conduction edge lies at −0.30 eV from the Fermi level, so with 0.1 eV of smearing electrons enter that band and hold the Fermi level there; the electron barrier uses HSE06's edge with its spin–orbit shift, which lies at −0.51 eV from that one", "a negative electron barrier means that there is none, and its size is overstated, by up to 0.51 eV, since in the slab's own method, which has no spin–orbit coupling, that band begins to fill so much later"]}, "run_times": ["starting structure from the learned potential PET-MAD, 2 runs (89 to 107 atoms): 35 to 64 s each on 16 vCPUs (AMD EPYC, Intel Xeon).", "r²SCAN+rVV10 relaxation in our DFT code (89 atoms): 5,593 s on 16 vCPUs (Intel Xeon).", "r²SCAN+rVV10 single point in our DFT code, 2 runs (89 to 107 atoms): 208 to 367 s each on 60 vCPUs (AMD EPYC).", "r²SCAN+rVV10 single points on the whole and its two parts in our DFT code (89 atoms): 1,226 s on 16 vCPUs (Intel Xeon).", "r²SCAN+rVV10 relaxation in our DFT code (107 atoms): 1,790 s on 60 vCPUs (AMD EPYC).", "r²SCAN+rVV10 single points on the whole and its two parts in our DFT code (107 atoms): 143 s on 60 vCPUs (AMD EPYC).", "HSE06 run on the free sheet of Bi₂Se₃ for its spin–orbit shifts, without the coupling, started from r²SCAN, in our DFT code (5 atoms): 58 s on 16 vCPUs (Intel Xeon).", "HSE06 run on the free sheet of Bi₂Se₃ for its spin–orbit shifts, with the coupling, started from r²SCAN, in our DFT code (5 atoms): 725 s on 16 vCPUs (Intel Xeon)."]}